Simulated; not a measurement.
{"step": "SiH3CH3* → SiH2CH3* + H*", "covered_by": "Br*, 12 in the cell, or 7.9 a nm²", "face": "TaSi₂(10-12)", "about": "Part of a network of reactions for the thermal atomic layer deposition of TaSi2 on itself. The slab was cut from the crystal at rev-vdW-DF2's lattice (a = 4.800, c = 6.586 Å), and is 7.6 Å thick, with its lowest 52% of atoms held and Si outermost. In rev-vdW-DF2 it had the lowest surface energy of 24 endings of 6 low-index faces that aren't polar, each in its smallest cell, at chemical potentials midway between those of the film's equilibria with its two neighbouring solids. In rev-vdW-DF2's tests of this slab with Cl, CO and an adatom, a finer k-mesh than the energies' moved an energy of adsorption by up to 0.009 eV (0.6%), a wider cell (where the site was the same) by 0.01 eV (0.7%), and more held layers by 0.06 eV (3.8%), where the percentages are of those energies' mean size.", "method": "Plane-wave PAW DFT in our DFT code. rev-vdW-DF2 made the structures and vibrations, from starts that learned potentials proposed, and r²SCAN+rVV10, optB88-vdW and RPBE are single points on those structures. optB88-vdW is close kin to rev-vdW-DF2, so their agreement shows little. RPBE has no dispersion, so it binds large fragments too weakly, to the slab and to each other. A star marks what is adsorbed. Energies are electronic, with no zero-point energy unless they say so. PET-MAD ran with D3 dispersion. The slab is Ta27Si60, with its lowest 45 atoms held, in a cell of 1.53 nm² by 27.5 Å, with a dipole correction. Its k-mesh is 2×2 shifted for structures and 3×3 shifted for energies, which are extrapolated from a Gaussian smearing of 0.2 eV. Each energy had a search for lower electronic states. rev-vdW-DF2's also tested for a magnet, and the other methods have spin only where it found one. In a bond or a structure the slab's atoms are marked (s) and the layer's (l), and z is from the slab's highest atom under the layer alone. Atoms count as bonded within 1.22 times the sum of their covalent radii plus 0.1 Å, and hollows of different stacking aren't told apart. Wavenumbers are with the slab held still, so by the reduced mass the stretch of a bond to one of its atoms is too low, by up to about half where that atom is much the lighter. The layer is held still too, so the stretch of a heavy atom's bond to one of its light atoms can be several times too low. The layer's copies are spectators, and whatever the equation names is added to them. Every structure has that same count, which stay whole on the slab but are arranged anew, and its energy is taken against the layer alone, as its own search arranged it, which needn't be the lowest way. What is added can squeeze the spectators into the rest of a small cell, which can cost more than on a wide face at this coverage. Only a metal atom that is added, bare or in a complex, may bond to spectators, and not if one of its ligands is their like. Any other bond to one counts as another species, and so as another step. Whether such a layer would form, or last at a process's temperature, isn't tested here. Each reactant and product is at its lowest found, in a cell of its own with the whole layer. But SiH3CH3* was sought by landing the free molecule, so a lower form may lie behind a barrier. A path may pass through such a form, and the values still count from the given one.", "the_layer_alone_in_rev-vdW-DF2": {"copies_by_their_bonds": {"Br to 1 Si and 1 Ta": 6, "Br to 1 Si": 5, "Br to 1 Ta": 1}, "it_rebuilds_the_face": "It moves atoms of the slab by up to about 1.4 Å."}, "search": "The learned potential PET-MAD began 18 scans and 40 guesses with the bonds half made, tried tops in 112 further arrangements of the spectators, and refined the lowest. DFT tried 3 of its lowest paths, and a lower one may exist. Moves between sites, of the spectators too, are taken to be faster than the step.", "known_errors": ["Against 15 barriers of small molecules on Ru, Rh, Ir and NiAl, derived from measurements (three are those of functionals that match molecular beams, one of them RPBE), the mean absolute error was 0.41 eV (46% of the mean size) in rev-vdW-DF2, 0.50 (55%) in r²SCAN+rVV10, 0.35 (39%) in optB88-vdW and 0.16 (18%) in RPBE. On average rev-vdW-DF2 put the 7 from the gas 0.56 eV (77%) too low, the 5 splittings on the surface 0.29 eV (31%) too low and the 3 recombinations 0.28 eV (22%) too high. In rev-vdW-DF2, 29 differences between them of over 0.2 eV (0.87 on average) were 58% off, and 86% had the right sign. So rev-vdW-DF2 missed our pass mark (0.2 eV and 25%, with differences under 50% off and 85% right in sign). RPBE met it. Trends between faces are barely tested. No measured case had a halogen, a precursor or a large ligand, or was on Mo or a silicide.", "That check is of clean faces. Among spectators only two values were checked, water's binding among O on Ru and CO's barrier to burning among O on Rh (with 0.44 of a layer, against the measured 0.5), and the mean absolute error was 0.18 eV (20% of the mean size) in rev-vdW-DF2, 0.33 (37%) in r²SCAN+rVV10, 0.18 (21%) in optB88-vdW and 0.27 (30%) in RPBE. These are too few for a pass.", "A lower arrangement may exist. A fragment that is no step's reactant has seldom had such a start.", "Of 161 random states and tops on covered faces, a search twice as long from another seed found one lower by over 0.1 eV for 29 (18%), by 1.12 eV at most, and only a higher one for 25. It found one for 1 of the 2 that had none.", "In 14 random cases with no spin in the narrower cells, VASP's r²SCAN+rVV10 gave the saddles' heights over their two ends within 0.008 eV of this program's on average (1.0% of their mean size), and 0.04 eV at worst."], "outcome": "On the lowest proposed path DFT couldn't converge this step's saddle, so the barrier is only an estimate, which may be too high or too low. The top is no stationary point: DFT relaxed it with its reacting coordinates held where PET-MAD's path was highest, and with springs on any other bond within the adsorbate that was about to part. ", "top_above_the_free_molecule_eV": {"clean": {"rev-vdW-DF2": -0.77, "r²SCAN+rVV10": -0.84, "optB88-vdW": -0.59, "RPBE": 0.01}}, "top_above_the_products_eV": {"clean": {"rev-vdW-DF2": 0.67, "r²SCAN+rVV10": 0.78, "optB88-vdW": 0.6, "RPBE": 0.59}}, "reaction_energy_eV": {"covered": {"rev-vdW-DF2": 0.31, "r²SCAN+rVV10": 0.18, "optB88-vdW": 0.36, "RPBE": 1.04, "range": "0.86 eV, 182% of their mean size (0.18 eV without RPBE)", "signs": "agree"}}, "entrance": {"about": "A rough estimate of what it costs to get through the layer. PET-MAD pressed the molecule through the layer onto the slab and lifted it off in several ways, and DFT relaxed only the highest point of the lowest one or two, with the height of its centre held and springs that keep its bonds from stretching far, which can raise it. A point whose layer then moved by over 0.8 Å is passed over, so the easiest way in may be lower. It lay 2.3 Å from the slab. That is no saddle, it includes any rearranging of the layer, and the factor has no entropy. In rev-vdW-DF2 it takes 1.8 eV/Å to hold it there, so it's on a steep slope, and the top lies elsewhere.", "above_the_free_molecule_eV": {"rev-vdW-DF2": 1.05, "r²SCAN+rVV10": 0.97, "optB88-vdW": 1.08, "RPBE": 2.25, "range": "1.28 eV, 96% of their mean size (0.11 eV without RPBE)", "signs": "agree"}, "°C": [200, 300, 400], "log10_Boltzmann_factor": {"rev-vdW-DF2": [-11.2, -9.3, -7.9], "r²SCAN+rVV10": [-10.3, -8.5, -7.2], "optB88-vdW": [-11.5, -9.5, -8.1], "RPBE": [-23.9, -19.7, -16.8], "range": [13.6, 11.2, 9.6], "range_without_RPBE": [1.2, 1.0, 0.9]}}, "in_rev-vdW-DF2": {"apart": {"SiH3CH3*": "it lies clear of the slab", "SiH2CH3*": "Si to 1 Si", "H*": "H to 1 Si and 1 Ta"}, "at_the_top": {"bonds_to_the_slab_Å": {"Si5–Si(s)": [2.59], "H7–Si(s)": [1.63]}, "own_bonds_Å": {"C1–H2": 1.1, "C1–H3": 1.09, "C1–H4": 1.1, "C1–Si5": 1.87, "Si5–H6": 1.49, "Si5–H7": 1.86, "Si5–H8": 1.49}, "bader_charge_e": -0.21, "bader_charges_e": {"C1": -0.74, "H2": 0.03, "H3": 0.05, "H4": 0.04, "Si5": 2.33, "H6": -0.63, "H7": -0.66, "H8": -0.63}, "work_function_eV": {"the_layer_alone": 5.26, "with_it": 4.83}, "wavenumbers_cm-1": "661i 60 85 123 148 185 203 389 600 639 659 683 801 866 892 1233 1383 1400 1478 2165 2198 2938 3028 3068", "to_the_nearest_spectators_Å": ["H3–Br(l) 2.70", "H8–Br(l) 2.98", "H8–Br(l) 3.45"]}}, "notes": ["In RPBE the reactant lies above the free molecule at this structure, so barriers and rates from that state mean little there."], "doubts": ["Some of these results are doubtful; see the notes after them."], "notes_on_the_results": {"doubts": ["SiH3CH3*, with the layer, moves an atom of the slab by about 1.36 Å, so it doesn't simply lie on the face as that was cut.", "In rev-vdW-DF2 1 of 5 starts of SiH3CH3* didn't stay as they were. The lowest of those became SiH2CH3* + H*, 1.34 eV above the given state, which may be short-lived.", "SiH2CH3*, with the layer, moves an atom of the slab by about 1.96 Å, so it doesn't simply lie on the face as that was cut.", "H*, with the layer, moves an atom of the slab by about 1.39 Å, so it doesn't simply lie on the face as that was cut.", "The top, with the layer, moves an atom of the slab by about 1.96 Å, so it doesn't simply lie on the face as that was cut."]}, "run_times": ["a search for a fragment's layers with the learned potential PET-MAD (109 atoms): 3,110 s on 16 vCPUs (AMD EPYC).", "anneals by molecular dynamics, and relaxations with a learned potential, and not DFT (99 atoms): 97 s on one shared H100.", "relaxations with a learned potential, and not DFT (99 atoms): 2 s on one shared H100.", "rev-vdW-DF2 relaxation of a slab in our DFT code, 5 runs (99 atoms): 80 to 161 s each on 16 vCPUs (AMD EPYC).", "rev-vdW-DF2 single point on a slab in our DFT code, with a search for lower electronic states, 4 runs (99 to 107 atoms): 35 to 781 s each on 16 vCPUs (AMD EPYC, Intel Xeon).", "a search for a fragment's poses with the learned potential PET-MAD (95 atoms): 370 s on 16 vCPUs (AMD EPYC).", "a search for a step's saddles with the learned potential PET-MAD, 2 runs (95 to 107 atoms): 787 to 1,680 s each on 16 vCPUs (AMD EPYC, Intel Xeon).", "a search for a fragment's poses among spectators with the learned potential PET-MAD (107 atoms): 1,135 s on 16 vCPUs (AMD EPYC).", "rev-vdW-DF2 search for a saddle and its ends in our DFT code, with the learned potential PET-MAD choosing the steps (107 atoms): 2,077 s on 16 vCPUs (AMD EPYC).", "r²SCAN+rVV10 single point on a slab in our DFT code, with a search for lower electronic states, 2 runs (99 to 107 atoms): 490 to 790 s each on 16 vCPUs (Intel Xeon).", "optB88-vdW single point on a slab in our DFT code, with a search for lower electronic states, 2 runs (99 to 107 atoms): 95 to 145 s each on 16 vCPUs (AMD EPYC, Intel Xeon).", "RPBE single point on a slab in our DFT code, with a search for lower electronic states, 2 runs (99 to 107 atoms): 66 to 125 s each on 16 vCPUs (AMD EPYC, Intel Xeon).", "rev-vdW-DF2 force constants of an adsorbate by finite differences in our DFT code, 2 runs (107 atoms): 458 to 1,430 s each on 16 vCPUs (AMD EPYC, Intel Xeon)."]}